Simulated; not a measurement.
{"formula": "SrLaCuTe2Se", "space_group": "Cmcm", "property": "band gap", "method": {"name": "HSE06, without phonons or spin–orbit coupling, but for the values that name the coupling", "program": "dft", "known_error": "In our tests on 80 compounds of Cu or Ag, HSE06 missed the measured gap by 0.35 eV on average, and was usually too narrow."}, "notes": ["The change that spin–orbit coupling makes to the gap is from HSE06 made self-consistent with it.", "Coordinates of k are in the reciprocal axes of the conventional cell."], "values": {"band_gap_eV": 1.36, "gap_type": "indirect", "valence_top_at": "Γ", "conduction_bottom_at": "zone-boundary point k = (0, 1, 0)", "least_direct_gap_eV": 1.8, "least_direct_gap_at": "zone-boundary point k = (0, 1, 0)", "band_gap_with_spin_orbit_eV": 1.2, "least_direct_gap_with_spin_orbit_eV": 1.69}, "structure": {"cell": {"a": 4.362, "b": 14.297, "c": 11.221}, "sites": [["Sr", "4c", 0, 0.2703, 0.25], ["La", "4a", 0, 0, 0], ["Cu", "4c", 0, 0.5283, 0.25], ["Te", "8f", 0, 0.3499, 0.5748], ["Se", "4c", 0, 0.9298, 0.25]], "relaxed_in": "r²SCAN+rVV10", "starting_structure": "a calculated one from the Open Quantum Materials Database"}, "ground_state": {"method": "r²SCAN+rVV10", "program": "dft", "energy_above_hull_meV_per_atom": 51, "band_gap_eV": 1.05, "band_gap_with_spin_orbit_eV": 0.92, "magnetic_order": "none"}, "run_times": {"this_property": ["HSE06 single point with band energies (12 atoms, 48 k-points, bands at 2 k-points): 43 s on 16 vCPUs (AMD EPYC).", "HSE06 single point (12 atoms, 12 k-points): 14 s on 16 vCPUs (AMD EPYC).", "HSE06+SOC single point (12 atoms, 12 k-points): 80 s on 16 vCPUs (AMD EPYC).", "Together these used 37 vCPU-minutes."]}}